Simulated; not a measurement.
{"material": "amorphous Ti₅₉Pb₄₁ oxide", "family": "optical oxide films and glasses", "design": {"base": "Ti", "second": "Pb", "second_percent": 41, "third": null, "third_percent": 0, "fourth": null, "fourth_percent": 0}, "nominal_atomic_percent": {"O": 61.39, "Pb": 15.83, "Ti": 22.78}, "method": "The learned potential PET-MAD-S 1.6 cooled 6 melts of about 101 atoms (starting temperature 3300 to 4000 K) at 72 to 87 K/ps, with its pressure corrected to DFT's, to 45% of their starting temperature, and then to 300 K in a few ps. r²SCAN+rVV10 then relaxed each glass's atoms and volume at 0 K. Springs kept the hot anions from pairing. So fast a quench leaves more disorder than a real glass has, and the composition may really crystallise or unmix. VASP then calculated the cells in r²SCAN+rVV10 at one k-point, without spin. A cell counts as relaxed if no force is over 0.15 eV/Å. A learned potential proposes how the ions follow a strain or a field, and directions in which it slides are pinned. That can leave one cell's modulus a fifth too high. The moduli are Voigt's averages, an upper bound. Neighbours are counted within 1.32 times the cation's usual distance to its three nearest anions, and their means are over the cations. The mean bond length averages each kind of bond's median. The formation energy is from the elements' crystals and molecules, whose runs had their own cutoff and k-meshes, with no correction. The electrons' responses are plain r²SCAN's. The spectrum is of independent electrons on a finer mesh, with the empty bands raised by HSE06's shift. Tauc's line is fitted where α is 30,000 to 200,000 per cm, and no gap is given where it ends well below the cells' lowest transitions. The index is at 633 nm, from ε∞ in a finite field, with that spectrum's dispersion.", "check_against_measurements": {"summary": "Against measurements on dense films and bulk glasses of oxides and oxynitrides, this method's mean error, and its root-mean-square error in a change, were: density 1% low and 5% (45 cases); Young's modulus 18% low and 21% (29 cases); index 1% high and 3% (34 cases); dielectric constant κ 3% low and 37% (76 cases); Tauc gap 13% low and 23% (31 cases, and 1 with no value). Over amorphous materials of all sorts, they were 1% high and 2% for 50 bond lengths, and 1% high and 13% for 53 coordination numbers. No formation energy or thermal conductivity was compared.", "properties": {"density": {"bar": "met", "least_change_taken_as_resolved": "12%"}, "Young's modulus": {"bar": "missed, with an error in a change of 21% (23% among films), against a bar of 11% and 64% for predicting no change", "least_change_taken_as_resolved": "26%"}, "refractive index": {"bar": "missed, with an error in a change of 4.1% among films, against a bar of 3.5% and 19% for predicting no change", "least_change_taken_as_resolved": "7%"}, "dielectric constant κ": {"bar": "missed, with an error in a change of 37% (45% among films), against a bar of 15% and 90% for predicting no change", "least_change_taken_as_resolved": "57%"}, "Tauc gap": {"bar": "missed, with an error in a change of 23%, against a bar of 9% and 39% for predicting no change", "least_change_taken_as_resolved": "26%"}, "mean bond length": {"bar": "missed, with an error in a change of 2.7% among films, against a bar of 2% and 22% for predicting no change", "least_change_taken_as_resolved": "4%"}, "mean coordination number": {"bar": "missed, with an error in a change of 13% (15% among films), against a bar of 10% and 69% for predicting no change", "least_change_taken_as_resolved": "17%"}}}, "density_g_per_cm3": {"mean": 6.125, "standard_error": 0.067, "cells": 6}, "youngs_modulus_gpa": {"mean": 59.122, "standard_error": 2.456, "cells": 6}, "refractive_index": {"mean": 2.393, "standard_error": 0.019, "cells": 4}, "static_dielectric_constant": {"mean": 28.64, "standard_error": 1.29, "cells": 4}, "tauc_gap_ev": {"mean": 3.561, "standard_error": 0.053, "cells": 4}, "mean_coordination": {"mean": 5.444, "standard_error": 0.07, "cells": 6}, "mean_bond_length_angstrom": {"mean": 2.179, "standard_error": 0.01, "cells": 6}, "formation_energy_ev_per_atom": {"mean": -2.678, "standard_error": 0.005, "cells": 6}, "reuss_lower_bound_on_youngs_modulus_gpa": 44.675, "neighbours": {"O": {"Pb": {"number": 1.478, "median_distance_angstrom": 2.53}, "Ti": {"number": 1.946, "median_distance_angstrom": 1.911}}, "Pb": {"O": {"number": 5.729, "median_distance_angstrom": 2.53}}, "Ti": {"O": {"number": 5.246, "median_distance_angstrom": 1.911}}}, "spectrum": {"note": "Near and below the gap it includes the defect states that so fast a quench leaves.", "photon_energy_ev": [2.6, 3.1, 3.6, 4.1, 4.6, 5.1, 5.6, 6.1, 6.6], "epsilon_2": [0.0, 0.0, 0.043, 0.868, 2.682, 5.041, 6.477, 6.795, 6.728]}, "notes_on_the_results": {"remarks": ["HSE06's highest filled and lowest empty levels at Γ, which may be a defect's, lie 3.72, 3.72, 3.44, 3.65 eV apart in the cells. It puts the six levels on each side of the gap 0.91 eV further apart, on average, than r²SCAN does.", "Tauc's line is fitted to the cells' mean r²SCAN spectrum of independent electrons, raised by that much, where α is 30,000 to 200,000 cm⁻¹. α first reaches 10,000 cm⁻¹ at 3.80 eV and 100,000 cm⁻¹ at 4.30 eV.", "The cells' own indices are 2.350, 2.397, 2.440, 2.384, and those cells' mean density is 6.187 g/cm³."]}, "run_times": ["melt and quench on the learned potential PET-MAD-S 1.6 (with VASP's single points, to correct its pressure), 6 runs (101 atoms): 4,899 to 6,882 s each on 4 vCPUs (AMD EPYC, Intel Xeon).", "r²SCAN+rVV10 relaxation in VASP, 6 runs (101 atoms): 851 to 2,840 s each on 16 vCPUs (AMD EPYC, Intel Xeon).", "r²SCAN response to a field in VASP, 4 runs (101 atoms): 1,049 to 4,000 s each on 16 vCPUs (AMD EPYC, Intel Xeon).", "r²SCAN response to a field in VASP (again, by damped steps, as the Born charges had missed their sum rule), 4 runs (101 atoms): 1,712 to 4,540 s each on 16 vCPUs (AMD EPYC, Intel Xeon).", "r²SCAN+rVV10 force constants in VASP, 4 runs (101 atoms): 1,287 to 1,942 s each on 16 vCPUs (AMD EPYC, Intel Xeon).", "r²SCAN+rVV10 elastic constants in VASP, 6 runs (101 atoms): 1,068 to 3,115 s each on 16 vCPUs (AMD EPYC, Intel Xeon).", "HSE06 levels in VASP, 4 runs (101 atoms): 304 to 446 s each on 16 vCPUs (AMD EPYC, Intel Xeon).", "r²SCAN optical spectrum in VASP, 4 runs (101 atoms): 732 to 1,098 s each on 16 vCPUs (AMD EPYC, Intel Xeon)."]}